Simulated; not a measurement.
{"formula": "TiV3Te8", "space_group": "R-3m", "property": "one free layer's structure and bands, and the energy to peel it off the crystal", "method": {"name": "r²SCAN+rVV10", "program": "dft", "known_error": "Layers with moments or a Hubbard U are all but untested against measurement, and in our tests of r²SCAN+rVV10 on others its exfoliation energies lay within the wide scatter of measurements for three crystals and 35% under the one measurement for a fourth, and of gapless layers only graphene has been compared, whose work function it put 0.3 eV too low."}, "notes": ["The layer's values leave out spin–orbit coupling.", "The free layer keeps the order of spins that it has within the crystal, and no other was tried.", "r²SCAN can give a metal moments that the real one lacks, so the layer's may be false, and so may the bands that it has with them.", "The shortest contact between the crystal's layers is Te–Te.", "The layer was relaxed with about 14 Å of vacuum between its images, keeping its symmetry, and wasn't tested for distortions or unstable vibrations. Its cell is converged to about 0.3% by its stress, with any steps made between relaxations in fixed cells.", "The space group and the ground state are the bulk crystal's, as are the sizes of the errors in the later notes, though their warnings about the method hold for the layer too.", "The remaining notes are on the crystal's structure and ground state.", "r²SCAN+rVV10 can give a metal moments that are too large, or that the real one lacks, and can choose the wrong order."], "caution": "Some of these results are doubtful; see the notes after them.", "values": {"exfoliation_energy_meV_per_Å2": 20.9, "exfoliation_energy_meV_per_atom": 81, "exfoliation_energy_from_a_better_stacking_meV_per_Å2": 22.0, "layer_band_gap_eV": 0.0, "layer_states_at_fermi_level_per_eV_per_atom": 0.31, "layer_work_function_eV": 5.07, "layer_magnetic_order": "ferromagnetic", "layer_net_moment_μB_per_formula_unit": 4.19, "layer_thickness_between_outermost_nuclei_Å": 3.46, "layer_strain_when_freed_percent": 0.0, "layer_spacing_in_the_crystal_Å": 6.94, "shortest_contact_between_layers_Å": 4.07}, "structure": {"free_layer": {"layer_group_in_its_standard_setting": "p-3m1", "cell": {"a": 7.338, "b": 7.338, "gamma": 120.0}, "columns": ["element", "x", "y", "height_Å", "moment_within_its_sphere_μB"], "atoms": [["Ti", 0.0, 0.0, 0.0, 0.16], ["V", 0.0, 0.5, 0.0, 1.59], ["V", 0.5, 0.0, 0.0, 1.59], ["V", 0.5, 0.5, 0.0, 1.59], ["Te", 0.3351, 0.1675, -1.729, -0.1], ["Te", 0.8325, 0.1675, -1.729, -0.1], ["Te", 0.8325, 0.6649, -1.729, -0.1], ["Te", 0.3333, 0.6667, -1.698, -0.15], ["Te", 0.6667, 0.3333, 1.698, -0.15], ["Te", 0.1675, 0.3351, 1.729, -0.1], ["Te", 0.1675, 0.8325, 1.729, -0.1], ["Te", 0.6649, 0.8325, 1.729, -0.1]], "relaxed_in": "r²SCAN+rVV10"}, "bulk_crystal": {"cell": {"a": 7.338, "c": 20.821}, "sites": [["Ti", "3a", 0, 0, 0], ["V", "9e", 0.5, 0, 0], ["Te", "6c", 0, 0, 0.2517], ["Te", "18h", 0.1658, 0.8342, 0.5837]], "relaxed_in": "r²SCAN+rVV10", "starting_structure": "a calculated one from the Alexandria database"}}, "ground_state": {"method": "r²SCAN+rVV10", "program": "dft", "energy_above_hull_meV_per_atom": 78, "magnetic_order": "ferromagnetic", "kind_of_order_is_decided_in_this_method": false}, "notes_on_the_results": {"notes": ["By an estimate from runs of rigid layers, the crystal would gain 1.1 meV/Å² by sliding its layers to another stacking.", "The remaining notes are on the crystal's structure and ground state.", "The crystal's relaxation began in space group C2/m with 12 atoms in the primitive cell, and ended within 0.03 Å of the higher symmetry of space group R-3m.", "The magnetic order is undecided, since the lowest states are too close to rank with confidence."]}, "run_times": {"this_property": ["r²SCAN+rVV10 single point, 10 runs (12 atoms, spin-polarised): from 12 s (64 k-points, cell with vacuum) to 1.9 min (640 k-points) on 16 vCPUs (AMD EPYC), summing to 12 min.", "r²SCAN+rVV10 relaxation in a fixed cell, 2 runs (12 atoms, 64 k-points, spin-polarised, cell with vacuum, 4 steps): 18 to 22 s each on 16 vCPUs (AMD EPYC).", "r²SCAN+rVV10 single point with band energies (12 atoms, 64 k-points, bands at 51 k-points, spin-polarised, cell with vacuum): 38 s on 16 vCPUs (AMD EPYC).", "Together these used 3.5 vCPU-hours."]}}